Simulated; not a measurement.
{"formula": "LaAu3Bi", "space_group": "Cmcm", "property": "Mössbauer parameters", "of": {"nucleus": "197Au"}, "method": {"name": "r²SCAN", "program": "dft", "known_error": "Those of linear gold(I) were 11 to 38% too small, and those of square-planar gold(III) up to 1.9 mm/s off, most of all where the measured one is near zero."}, "notes": ["Spin–orbit coupling is left out, which can move the gradients at and beside Au and Bi. In our tests it moved some heavy elements' by next to nothing, and Bi's in Bi₂Se₃ by over half.", "The line was fitted to shifts from −1.47 to +2.45 mm/s, so one outside that range may be further off."], "values": {"sites": {"Au1": {"isomer_shift_mm_per_s": null, "quadrupole_splitting_mm_per_s": 2.99, "Vzz_1e21_V_per_m2": 27.3, "asymmetry": 0.45, "Vzz_axis": "along a"}, "Au2": {"isomer_shift_mm_per_s": null, "quadrupole_splitting_mm_per_s": 4.76, "Vzz_1e21_V_per_m2": 43.4, "asymmetry": 0.46, "Vzz_axis": "along a"}, "Au3": {"isomer_shift_mm_per_s": null, "quadrupole_splitting_mm_per_s": 1.85, "Vzz_1e21_V_per_m2": 16.3, "asymmetry": 0.67, "Vzz_axis": "along a"}}}, "structure": {"cell": {"a": 3.819, "b": 27.69, "c": 4.612}, "sites": [["La", "4c", 0, 0.0773, 0.25], ["Au", "4c", 0, 0.3764, 0.25], ["Au", "4c", 0, 0.4742, 0.25], ["Au", "4c", 0, 0.6826, 0.25], ["Bi", "4c", 0, 0.7931, 0.25]], "relaxed_in": "r²SCAN", "starting_structure": "a calculated one from the Alexandria database"}, "ground_state": {"method": "r²SCAN", "program": "dft", "energy_above_hull_meV_per_atom": 101, "magnetic_order": "none"}, "notes_on_the_results": {"notes": ["The parameters are for atoms at rest. Velocities are for the γ ray of 77.3 keV. The splitting has the sign of eQVzz, for the ground level's tabulated quadrupole moment Q of +547 mb (Stone, IAEA, INDC(NDS)-0833, 2021). A site's number counts its element's sites in the structure's order.", "At Au1 the isomer shift comes out as +4.52 mm/s.", "At Au2 the isomer shift comes out as +4.51 mm/s.", "At Au3 the isomer shift comes out as +2.95 mm/s.", "By Löwdin's projections in the DFT code, Au1's d orbitals hold 9.64 electrons, and dxy + dx²−y² − (dxz + dyz)/2 − dz² is −0.01, with z along the axis of Vzz; Au2's d orbitals hold 9.66 electrons, and dxy + dx²−y² − (dxz + dyz)/2 − dz² is −0.02, with z along the axis of Vzz; Au3's d orbitals hold 9.69 electrons, and dxy + dx²−y² − (dxz + dyz)/2 − dz² is −0.02, with z along the axis of Vzz. These counts move charge from anions to cations, so they compare only between sites with like neighbours, and to about 0.03 electron. A positive imbalance makes Vzz more positive, but uneven p orbitals, which aren't counted, often outweigh it.", "The isomer shift is against a source in Pt, from the density at the nucleus by a straight line that is fitted to the measured shifts of 12 sites. It misses those by nearly a fifth of their range, so the shift isn't given as a value."]}, "run_times": {"this_property": ["r²SCAN single point with electric field gradients (10 atoms, 2,250 k-points): 2.7 min on 16 vCPUs (Intel Xeon).", "r²SCAN single point with electric field gradients on a coarser k-mesh as a check (10 atoms, 880 k-points): 63 s on 4 vCPUs (Intel Xeon).", "r²SCAN single point (10 atoms, 495 k-points): 19 s on 16 vCPUs (AMD EPYC).", "Together these used 53 vCPU-minutes."]}}